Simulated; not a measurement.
{"formula": "RuBiSb", "space_group": "P2_1/c", "property": "Mössbauer parameters", "of": {"nucleus": "121Sb"}, "method": {"name": "r²SCAN", "program": "dft", "known_error": "In our tests its isomer shifts missed 16 measured ones by 0.5 mm/s on average, and its quadrupole couplings missed 83 measured ones of various elements, three of them Sb's, by 10% in the median."}, "notes": ["The parameters are for atoms at rest. Velocities are for the γ ray of 37.13 keV. The coupling is eQVzz, for the ground level's tabulated quadrupole moment Q of −543 mb (Stone, IAEA, INDC(NDS)-0833, 2021).", "The isomer shift is against InSb, from the density at the nucleus by a straight line that is fitted to the measured shifts of 16 sites. In our tests that line put InSb itself at +0.47 mm/s, and not at zero. How well it ranks similar crystals hasn't been tested.", "Spin–orbit coupling is left out, which can move the gradients at and beside Bi and Sb. In our tests it moved some heavy elements' by next to nothing, and Bi's in Bi₂Se₃ by over half.", "The remaining notes are on the crystal's structure and ground state.", "The ground state's two gaps alone don't show whether spin–orbit coupling has inverted the bands.", "Without spin–orbit coupling, the gap in r²SCAN of a compound of Pb, Bi or Po can be far wider than the real one, as it is in PbTe and Bi₂Te₃."], "structure": {"cell": {"a": 6.55, "b": 6.838, "c": 6.922, "beta": 118.2}, "sites": [["Ru", "4e", 0.2414, 0.0061, 0.4929], ["Bi", "4e", 0.3403, 0.6416, 0.6773], ["Sb", "4e", 0.1553, 0.145, 0.8075]], "relaxed_in": "r²SCAN", "starting_structure": "a calculated one from the Alexandria database"}, "values": {"sites": {"Sb": {"isomer_shift_mm_per_s": 0.05, "quadrupole_coupling_mm_per_s": 10.27, "Vzz_1e21_V_per_m2": -23.4, "asymmetry": 0.41, "Vzz_axis": "at 15° to its shortest bond (to Ru)"}}}, "ground_state": {"method": "r²SCAN", "program": "dft", "energy_above_hull_meV_per_atom": 42, "magnetic_order": "none"}, "notes_on_the_results": {"notes": ["By Löwdin's projections, Sb's valence shell holds 1.63 s and 3.24 p electrons, of which the p orbital along the axis of Vzz holds 1.21 electrons, and the two across it 1.02 each on average. These counts move charge from anions to cations, so they compare only between sites with like neighbours, and to about 0.03 electron. In our tests an imbalance of under 0.2 electron followed the gradient poorly. In a few test crystals an s electron was worth about −19 mm/s of shift, and a p electron +1."]}, "run_times": {"this_property": ["r²SCAN single point with electric field gradients, 2 runs (12 atoms): 17 s (336 k-points) and 25 s (720 k-points) on 16 vCPUs (AMD EPYC).", "r²SCAN single point (12 atoms, 336 k-points): 20 s on 16 vCPUs (AMD EPYC).", "Together these used 17 vCPU-minutes."]}}